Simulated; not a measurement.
{"formula": "SrLaNiRuO6", "space_group": "Pc", "property": "lattice thermal conductivity", "of": {"temperature_K": 300}, "method": {"name": "the phonons' Boltzmann equation with three-phonon, four-phonon and isotope scattering but none by spins, and wave-like tunnelling between branches, on forces from r²SCAN+U", "program": "The DFT code, phono3py 4.13 and FourPhonon 1.3, with our own scripts for the force constants", "known_error": "In our test of r²SCAN near 300 K on 44 crystals that are bonded in three dimensions, it lay typically 13% above single crystals' measured values and 50% above polycrystals', and one in ten was off by a factor of 2. None of those was a metal or a magnet, or held hydrogen."}, "notes": ["The crystal is taken as perfectly ordered, and any mixing of its elements on one kind of site, as in a solid solution, would usually lower the conductivity, and greatly if their masses differ widely.", "The conductivity is a mean over directions, for the perfect lattice as it is at 0 K, whether or not that survives to this temperature.", "The force constants were fitted to the forces in 70 randomly displaced supercells, with Born charges found by perturbation theory with PBEsol+U, on the crystal as relaxed in that, with a U of 6.2 eV on Ni and 3.5 eV on Ru.", "The forces are those of the antiferromagnetic state that was calculated, at 0 K. Heat that the spins carry is left out, and so is their scattering of phonons. That scattering would lower the lattice's part, above all where the spins are disordered. In our test at 300 K, MnF₂, MnO and MnTe, and NiO and Fe₂O₃ with a U, came out at 0.7 to 1.4 times their measured conductivities, but Cr₂O₃ at 3.4 times.", "The strongest bonds set the cubic forces' share, which says little of a loosely held atom.", "The carriers' medians are weighted by the heat that each mode carries, and that of the free path needn't be the product of the other two. These medians follow whichever modes still carry the heat, so more scattering can raise them.", "Branches are counted from the lowest at each wavevector.", "The phonons' mesh has 405 wavevectors, and a listed mode's share of the heat is that of all its equivalent wavevectors together. The modes nearest Γ also stand for the longer waves that the mesh misses, so their shares, and those of the lowest frequencies, depend on the mesh.", "Tunnelling between branches is in the conductivity, and is left out of the shares of the heat and of the medians.", "The heat capacity and the diffusivity too are the vibrations' alone.", "Wavevectors q are in the reciprocal axes of the conventional cell.", "The remaining notes are on the crystal's structure and ground state.", "r²SCAN+U can choose the wrong magnetic order, or give one to a crystal that really has none."], "caution": "The crystal's structure or ground state is in some doubt; see the notes after the results.", "structure": {"cell": {"a": 5.558, "b": 5.57, "c": 9.639, "beta": 125.3}, "sites": [["Sr", "2a", 0, 0.2232, 0], ["La", "2a", 0.488, 0.2863, 0.4989], ["Ni", "2a", 0.2438, 0.2465, 0.7498], ["Ru", "2a", 0.7447, 0.2473, 0.2499], ["O", "2a", 0.0657, 0.044, 0.2889], ["O", "2a", 0.4433, 0.4654, 0.2195], ["O", "2a", 0.5051, 0.0336, 0.7123], ["O", "2a", 0.56, 0.2624, 0.0064], ["O", "2a", 0.9174, 0.2407, 0.494], ["O", "2a", 0.9932, 0.478, 0.7823]], "relaxed_in": "r²SCAN+U (U = 2.4 eV on Ni)", "starting_structure": "a calculated one from the Materials Project"}, "values": {"conductivity_W_per_m_K": 4.0, "conductivity_by_axis_W_per_m_K": {"a": 4.1, "b": 3.6, "c": 4.1}, "isotopically_pure_conductivity_W_per_m_K": 4.0, "conductivity_in_100_nm_grains_W_per_m_K": 2.6, "conductivity_by_axis_within_one_100_nm_grain_W_per_m_K": {"a": 2.7, "b": 2.4, "c": 2.6}, "frequency_below_which_heat_is_carried_in_100_nm_grains_cm-1": {"50%": 63, "90%": 211}, "percent_of_heat_by_the_lowest_three_branches_in_100_nm_grains": 69, "lattice_thermal_diffusivity_mm2_per_s": 1.4, "isochoric_heat_capacity_MJ_per_m3_K": 2.74, "heat_carriers": {"median_free_path_nm": 60, "median_speed_km_per_s": 3.1, "median_lifetime_ps": 14, "percent_of_heat_capacity_that_carries_half_the_heat": 0.28}, "frequency_below_which_heat_is_carried_cm-1": {"50%": 51, "90%": 171}, "percent_of_heat_by_frequency_cm-1": {"0 to 25": 6, "25 to 50": 38, "50 to 75": 34, "75 to 100": 8, "100 to 125": 2, "125 to 150": 1, "150 to 175": 3, "175 to 200": 3, "200 to 225": 1, "225 to 250": 2, "over 250": 4}, "percent_of_heat_by_branch": {"1": 26, "2": 27, "3": 28, "4": 1, "5": 3, "6": 1, "7 to 60": 15}, "modes_that_carry_the_most_heat": [{"branch": 3, "at": "q = (1/9, 0, −1/45)", "equivalent_wavevectors": 2, "frequency_cm-1": 49, "speed_km_per_s": 6.1, "lifetime_ps": 34, "percent_of_heat": 5.6}, {"branch": 3, "at": "q = (1/9, 0, −2/9)", "equivalent_wavevectors": 2, "frequency_cm-1": 51, "speed_km_per_s": 6.0, "lifetime_ps": 27, "percent_of_heat": 4.4}, {"branch": 3, "at": "q = (1/9, 1/9, −1/45)", "equivalent_wavevectors": 4, "frequency_cm-1": 62, "speed_km_per_s": 5.6, "lifetime_ps": 16, "percent_of_heat": 3.5}, {"branch": 3, "at": "q = (0, 1/9, 0)", "equivalent_wavevectors": 2, "frequency_cm-1": 38, "speed_km_per_s": 5.4, "lifetime_ps": 29, "percent_of_heat": 3.3}, {"branch": 3, "at": "q = (0, 0, 1/5)", "equivalent_wavevectors": 2, "frequency_cm-1": 53, "speed_km_per_s": 5.9, "lifetime_ps": 19, "percent_of_heat": 3.1}, {"branch": 3, "at": "q = (1/9, 1/9, −2/9)", "equivalent_wavevectors": 4, "frequency_cm-1": 64, "speed_km_per_s": 5.5, "lifetime_ps": 14, "percent_of_heat": 3.0}, {"branch": 2, "at": "q = (0, 1/9, 0)", "equivalent_wavevectors": 2, "frequency_cm-1": 23, "speed_km_per_s": 3.4, "lifetime_ps": 64, "percent_of_heat": 2.8}, {"branch": 3, "at": "q = (0, 1/9, 1/5)", "equivalent_wavevectors": 4, "frequency_cm-1": 65, "speed_km_per_s": 5.2, "lifetime_ps": 14, "percent_of_heat": 2.8}], "heat_capacity_weighted_anharmonic_linewidth_percent_of_frequency": 2.4, "cubic_forces_at_classical_thermal_displacements_percent_of_harmonic": 16, "four_phonon_percent_of_heat_carrying_phonons_scattering": 6, "tunnelling_percent_of_conductivity": 10}, "ground_state": {"method": "r²SCAN+U", "program": "dft", "energy_above_hull_meV_per_atom": 0, "magnetic_order": "antiferromagnetic"}, "notes_on_the_results": {"notes": ["The conductivity would be 5% higher without four-phonon scattering, and unchanged in the relaxation-time approximation.", "Our own correction for the longest sound waves, which phono3py's mesh samples poorly, gives 18% of the conductivity.", "The grains' walls are taken to scatter every phonon. The conductivity in grains includes 0.40 W/(m K) of tunnelling, which was calculated again with the walls' scattering added to the modes' widths. The values by axis within one grain include tunnelling.", "Tunnelling isn't calculated again for the mean values without four-phonon scattering and with one isotope of each element, but is held at 0.40 W/(m K).", "By the fitted force constants, the lowest optical mode at Γ is 88 cm⁻¹, moving the atoms mostly along b, with 71% of its kinetic energy on La, 17% on Sr and 10% on O; and the lowest mode of the waves that double the cell, at q = (0, 0, 1/2), is 65 cm⁻¹, moving the atoms mostly along b, with 43% of its kinetic energy on La, 21% on Sr, 15% on O and 14% on Ru. A mode can be low because its atoms are heavy, so these shares needn't show which atom is held most loosely.", "A separate calculation of its harmonic spectrum, by frozen waves, found no imaginary mode at its own wavevectors.", "The remaining notes are on the crystal's structure and ground state.", "The crystal has moments on Ru, which has no U, and in our tests on such compounds the gap in r²SCAN+U was typically a third of HSE06's.", "The ground state leaves out spin–orbit coupling, which is strong on Ru, and can change or remove the moments, and with them the order and any gap."]}, "run_times": {"this_property": ["Drawing of randomly displaced supercells: 6 s on 4 vCPUs (AMD EPYC).", "r²SCAN+U single point, 74 runs (spin-polarised): from 60 s (120 atoms, 6 k-points) to 18 min (200 atoms, 12 k-points) on 16 vCPUs, summing to 5.1 h.", "PBEsol+U single point (40 atoms, 16 k-points, spin-polarised): 44 s on 4 vCPUs (Intel Xeon).", "PBEsol+U single point (40 atoms, 90 k-points, spin-polarised): 66 s on 16 vCPUs (Intel Xeon).", "PBEsol+U relaxation (40 atoms, 16 k-points, spin-polarised, 6 steps): 35 s on 16 vCPUs (Intel Xeon).", "PBEsol+U single point with band energies, 3 runs (40 atoms, 90 k-points, spin-polarised): from 68 s (bands at 75 k-points) to 96 s (bands at 33 k-points) on 16 vCPUs, summing to 4.3 min.", "PBEsol+U DFPT permittivity and Born charges with their ground state (40 atoms, 48 k-points, further k-points of its own for the field's response, spin-polarised): 4.3 min on 16 vCPUs (Intel Xeon).", "phono3py and FourPhonon, phonon Boltzmann transport with three-phonon scattering and randomly sampled four-phonon processes, after a fit of force constants to given forces (20 atoms, 405 three-phonon q-points): 15 min on 16 vCPUs (AMD EPYC).", "Together these used 88 vCPU-hours."]}}